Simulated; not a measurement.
{"formula": "Ag2CdSnS4", "space_group": "Pc", "property": "orbital make-up of the electronic states", "method": {"name": "r²SCAN+rVV10, with Löwdin's projections of the states", "program": "our DFT code", "known_error": "In our tests on 61 crystals, our DFT code and VASP agreed within 0.05 eV on a centre and 1 point on a share nine times in ten, but another choice of orbitals often changes a share by 10 to 60% of itself, and typically moves a centre by 0.1 eV, or by 0.3 for an early metal's d and 0.7 for a metal's p."}, "notes": ["Our DFT code projects the states on free atoms' orbitals, made orthogonal by Löwdin's method, and our own script averages over energy, so counts and shares are approximate.", "A shell's centre is the mean energy of the middle 80% of its filled states, over all its element's atoms, and its marks are the means around their 10% and 90% points. Its count includes its share of the bonds, so a formally empty shell has one too.", "In our tests against measurement (in arXiv:1505.05245 and arXiv:2007.11150), r²SCAN put the d states of Zn and Cd 1.6 to 3.2 eV too high.", "Energies are from the valence-band top, and states are counted down to −12 eV, or −17 for Cd 4d, Sn 5s, Sn 5p and S 3p. A shell may have gaps between its marks, so its centre is a mean and needn't be a level. Weight in a distant band can pull a mark far out, and the centre too.", "The shares of the highest filled and the lowest empty state are means over any states that are degenerate with them. Those within 0.3 eV can differ, since a flatter band nearby can outweigh that state.", "These states are calculated without spin–orbit coupling, which would split Sn 5p.", "The remaining notes are on the crystal's structure and ground state.", "r²SCAN+rVV10 puts Cu's and Ag's filled d levels too high, so such a compound's gap is typically 0.6 to 1.1 eV too narrow, and can close."], "caution": "Some of these results are doubtful; see the notes after them.", "structure": {"cell": {"a": 6.73, "b": 7.037, "c": 10.608, "beta": 129.5}, "sites": [["Ag", "2a", 0, 0.1566, 0], ["Ag", "2a", 0.2629, 0.3293, 0.7515], ["Cd", "2a", 0.7474, 0.324, 0.2448], ["Sn", "2a", 0.4981, 0.1742, 0.4981], ["S", "2a", 0.1353, 0.3306, 0.2552], ["S", "2a", 0.3736, 0.1474, 0.9961], ["S", "2a", 0.6271, 0.3324, 0.7421], ["S", "2a", 0.8579, 0.1781, 0.5]], "relaxed_in": "r²SCAN+rVV10", "starting_structure": "a calculated one from the Open Quantum Materials Database"}, "values": {"filled_shells": {"Ag 4d": {"electrons_per_atom": 9.8, "centre_eV": -2.89, "lower_mark_eV": -4.2, "upper_mark_eV": -1.0}, "Cd 4d": {"electrons_per_atom": 10.0, "centre_eV": -8.2, "lower_mark_eV": -8.4, "upper_mark_eV": -7.6}, "Sn 5s": {"electrons_per_atom": 1.2, "centre_eV": -8.8, "lower_mark_eV": -13.8, "upper_mark_eV": -5.5}, "Sn 5p": {"electrons_per_atom": 2.0, "centre_eV": null, "lower_mark_eV": null, "upper_mark_eV": -1.9}, "S 3p": {"electrons_per_atom": 4.9, "centre_eV": -2.91, "lower_mark_eV": -5.4, "upper_mark_eV": -0.6}}, "shares_within_0.3_eV_of_the_valence_band_top_percent": {"S 3p": 66, "Ag 4d": 29, "Cd 4d": 1, "Sn 5p": 1, "the rest": 3}, "shares_within_0.3_eV_of_the_conduction_band_bottom_percent": {"S 3p": 23, "Sn 5s": 16, "Ag 4d": 2, "the rest": 59}, "shares_of_the_highest_filled_state_percent": {"S 3p": 68, "Ag 4d": 28, "Cd 4d": 1, "the rest": 2}, "shares_of_the_lowest_empty_state_percent": {"Sn 5s": 17, "S 3p": 14, "Ag 4d": 1, "the rest": 69}}, "ground_state": {"method": "r²SCAN+rVV10", "program": "our DFT code", "energy_above_hull_meV_per_atom": 6, "magnetic_order": "none"}, "notes_on_the_results": {"notes": ["Part of Sn 5p lies far down, among the s bands, which pull its lower mark down to −12.9 eV, and can pull its centre too, which comes out at −6.15 eV, so neither is given as a value.", "At the conduction-band bottom the band is so light that few k-points lie near it, so the shares within 0.3 eV of it may be off by 10 points.", "The rest of the states lies in shells that aren't named, such as most elements' outer s, or in no orbital, as between the atoms. At the conduction-band bottom it is so large that the named shells are a poor description. Most metals' empty p shells aren't projected on, so their neighbours' counts and shares take in part of that weight."]}, "run_times": {"this_property": ["Our DFT code, r²SCAN+rVV10 single point with density of states (16 atoms, 80 k-points, 504-point k-mesh for the density of states): 90 s on 16 vCPUs (AMD EPYC)."]}}